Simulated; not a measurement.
{"formula": "Sr6(BP4O16)(PO4)", "space_group": "I-4c2", "property": "phonon spectrum", "method": {"name": "harmonic phonons by finite displacements in r²SCAN", "program": "The DFT code for the forces and phonopy 4.13 for the interpolation, with our own scripts for the force constants and sums", "known_error": "In our tests of r²SCAN on insulators without moments, the highest optical frequency at Γ, without any longitudinal shift, was typically 1.3% from the measured one (91 crystals) and the entropy at 298 K 1.2% (62), with nine in ten within about 6 and 4%, but one soft polar mode was 30% too low."}, "notes": ["The force constants are from frozen waves at 3 distinct wavevectors, on a superlattice that is at least 13 Å across.", "The LO–TO splitting is from Born charges and ε∞ found by perturbation theory with r²SCAN.", "The optical frequencies at Γ are without the shift of the longitudinal modes.", "The sums over the modes are given whether or not the crystal survives to each temperature, and leave out anharmonicity and thermal expansion.", "An instability between the calculated wavevectors could be missed, as could a weak one to a uniform strain.", "The Debye temperature is that of a Debye spectrum with the same mean frequency, and can lie far from the usual one, which rests on the sound waves.", "The dispersion's lines are in the reciprocal axes of the conventional cell, and run from Γ up to the wave that doubles the primitive cell. A point with * is interpolated, which is least sure for the lowest branches, and can make a real mode imaginary. At ζ = 0 the longitudinal modes have their shift for that direction. Only the lowest and the highest modes are listed, and … stands for the rest.", "Wavevectors q are in the reciprocal axes of the conventional cell.", "The remaining notes are on the crystal's structure and ground state.", "The gap in r²SCAN is typically 20 to 30% too narrow, by our tests."], "structure": {"cell": {"a": 9.775, "c": 19.066}, "sites": [["Sr", "8e", 0.2209, 0.2209, 0.25], ["Sr", "16i", 0.0067, 0.3002, 0.0852], ["B", "4b", 0, 0, 0], ["P", "4c", 0, 0.5, 0.25], ["P", "16i", 0.0231, 0.2051, 0.9014], ["O", "16i", 0.0113, 0.3352, 0.4436], ["O", "16i", 0.0295, 0.3705, 0.7059], ["O", "16i", 0.0783, 0.0987, 0.9594], ["O", "16i", 0.0975, 0.1427, 0.3637], ["O", "16i", 0.1495, 0.2285, 0.8571]], "relaxed_in": "r²SCAN", "starting_structure": "a measured one from the Crystallography Open Database"}, "values": {"has_imaginary_modes": false, "highest_frequency_cm-1": 1219, "optical_frequencies_at_gamma_cm-1": [41, 41, 49, 59, 68, 68, 76, 76, 78, 79, 79, 84, 84, 87, 95, 95, 95, 96, 98, 105, 105, 108, 110, 110, 110, 111, 116, 116, 120, 120, 124, 125, 125, 129, 129, 130, 132, 135, 137, 141, 141, 142, 148, 149, 149, 150, 150, 150, 152, 158, 158, 171, 172, 177, 177, 177, 184, 184, 185, 188, 190, 193, 193, 195, 197, 197, 203, 203, 204, 208, 208, 214, 214, 219, 219, 226, 226, 233, 235, 244, 250, 264, 269, 298, 302, 312, 312, 313, 314, 314, 324, 329, 333, 395, 395, 398, 398, 398, 403, 426, 427, 428, 437, 438, 441, 441, 444, 452, 452, 486, 489, 491, 496, 514, 516, 528, 528, 530, 530, 541, 542, 543, 543, 551, 551, 554, 564, 580, 582, 583, 583, 585, 588, 589, 589, 608, 608, 617, 617, 667, 670, 671, 674, 838, 841, 897, 897, 899, 899, 932, 936, 936, 938, 942, 942, 942, 943, 989, 996, 998, 1005, 1029, 1029, 1030, 1030, 1054, 1054, 1062, 1062, 1064, 1064, 1069, 1069, 1092, 1094, 1103, 1103, 1112, 1112, 1127, 1136, 1145, 1147, 1150, 1150, 1176, 1196, 1205, 1205], "highest_longitudinal_frequency_at_gamma_cm-1": 1219, "frequencies_at_zone_boundary_cm-1": {"q = (0, 0, 1)": [34, 34, 50, 50, 50, 63, 65, 65, 74, 74, 74, 82, 85, 86, 90, 92, 92, 92, 100, 100, 100, 101, 101, 101, 106, 106, 113, 113, 114, 114, 114, 117, 122, 122, 122, 124, 126, 126, 130, 131, 131, 135, 139, 139, 139, 142, 148, 150, 150, 156, 157, 158, 158, 167, 168, 168, 169, 175, 182, 182, 185, 185, 186, 186, 193, 193, 197, 199, 200, 200, 201, 202, 206, 206, 216, 216, 224, 224, 228, 228, 231, 235, 251, 254, 265, 292, 298, 300, 311, 311, 314, 314, 315, 324, 329, 332, 394, 394, 399, 399, 400, 402, 426, 426, 428, 438, 439, 441, 441, 445, 452, 452, 487, 489, 490, 497, 528, 529, 529, 530, 530, 533, 534, 535, 544, 544, 552, 552, 556, 563, 576, 583, 583, 583, 587, 589, 589, 606, 608, 608, 616, 616, 667, 670, 672, 672, 842, 843, 897, 897, 899, 899, 936, 936, 938, 941, 941, 942, 943, 947, 986, 996, 1002, 1027, 1028, 1028, 1030, 1030, 1055, 1055, 1060, 1063, 1063, 1069, 1071, 1073, 1093, 1103, 1103, 1114, 1114, 1122, 1138, 1140, 1146, 1148, 1150, 1150, 1178, 1195, 1206, 1206], "q = (1/2, 1/2, 0)": [54, 59, 59, 61, 68, 69, 70, 70, 75, 78, 79, 79, 82, 83, 83, 88, 90, 91, 93, 95, 96, 99, 101, 103, 104, 105, 105, 109, 111, 114, 115, 116, 117, 126, 127, 129, 131, 131, 133, 136, 140, 141, 142, 145, 145, 148, 149, 152, 155, 161, 162, 164, 168, 168, 169, 171, 175, 176, 176, 178, 179, 183, 184, 186, 187, 187, 194, 194, 195, 196, 197, 198, 214, 214, 215, 215, 218, 223, 226, 226, 232, 234, 249, 255, 263, 265, 291, 292, 311, 311, 312, 314, 320, 325, 330, 331, 389, 391, 396, 400, 408, 413, 428, 431, 431, 432, 434, 434, 445, 446, 447, 448, 492, 493, 497, 498, 518, 518, 525, 526, 536, 538, 540, 541, 545, 549, 549, 550, 558, 558, 572, 575, 580, 581, 589, 592, 595, 600, 607, 609, 617, 623, 668, 668, 672, 672, 839, 840, 898, 898, 899, 900, 929, 930, 937, 939, 942, 944, 952, 963, 988, 989, 1002, 1004, 1026, 1027, 1030, 1041, 1053, 1058, 1058, 1064, 1066, 1067, 1067, 1069, 1093, 1100, 1102, 1102, 1103, 1105, 1133, 1136, 1164, 1165, 1169, 1183, 1187, 1188, 1189, 1205]}, "dispersion_cm-1": {"(ζ, 0, 0)": {"ζ = 0": [0, 0, 0, 41, 47, 49, 59, 68, 72, 76, 77, 78, 79, 79, 84, 84, 87, 95, "…", 1176, 1190, 1196, 1205, 1219], "ζ = 1/2*": [41, 47, 53, 57, 58, 66, 67, 68, 72, 75, 80, 80, 83, 84, 86, "…", 1167, 1192, 1194, 1200, 1211], "ζ = 1": [34, 34, 50, 50, 50, 63, 65, 65, 74, 74, 74, 82, 85, 86, 90, 92, 92, 92, 100, 100, 100, "…", 1148, 1150, 1150, 1178, 1195, 1206, 1206]}, "(ζ, ζ, 0)": {"ζ = 0": [0, 0, 0, 41, 47, 49, 59, 68, 72, 76, 77, 78, 79, 79, 84, 84, 87, 95, "…", 1176, 1190, 1196, 1205, 1219], "ζ = 1/4*": [34, 37, 50, 56, 60, 65, 66, 72, 74, 74, 76, 76, 79, 85, 87, "…", 1174, 1188, 1196, 1199, 1213], "ζ = 1/2": [54, 59, 59, 61, 68, 69, 70, 70, 75, 78, 79, 79, 82, 83, 83, "…", 1183, 1187, 1188, 1189, 1205]}, "(0, 0, ζ)": {"ζ = 0": [0, 0, 0, 41, 41, 50, 59, 68, 68, 76, 76, 78, 79, 79, 84, 84, 87, 95, 95, 95, 96, 100, 105, 105, "…", 1149, 1150, 1150, 1176, 1196, 1205, 1205], "ζ = 1/2*": [26, 26, 43, 43, 49, 53, 61, 64, 64, 77, 78, 81, 81, 86, 87, 87, 88, 94, 96, 96, 97, "…", 1148, 1150, 1150, 1177, 1195, 1206, 1206], "ζ = 1": [34, 34, 50, 50, 50, 63, 65, 65, 74, 74, 74, 82, 85, 86, 90, 92, 92, 92, 100, 100, 100, "…", 1148, 1150, 1150, 1178, 1195, 1206, 1206]}}, "density_of_states": {"bin_width_cm-1": 100, "percent_of_modes": [12, 25, 10, 6, 8, 11, 4, 0, 3, 5, 8, 6, 1]}, "mean_frequency_cm-1": 466, "mean_frequency_by_element_cm-1": {"Sr": 131, "B": 878, "P": 642, "O": 502}, "debye_temperature_of_the_mean_frequency_K": 894, "widest_gap_cm-1": 164, "branch_groups": [{"branches": 88, "range_cm-1": [0, 302], "kinetic_energy_percent": {"O": 49, "Sr": 40}}, {"branches": 8, "range_cm-1": [311, 333], "kinetic_energy_percent": {"O": 82, "P": 14}}, {"branches": 6, "range_cm-1": [389, 413], "kinetic_energy_percent": {"O": 98}}, {"branches": 10, "range_cm-1": [426, 455], "kinetic_energy_percent": {"O": 94}}, {"branches": 4, "range_cm-1": [486, 498], "kinetic_energy_percent": {"O": 87, "P": 13}}, {"branches": 14, "range_cm-1": [514, 564], "kinetic_energy_percent": {"O": 72, "P": 24}}, {"branches": 12, "range_cm-1": [572, 623], "kinetic_energy_percent": {"O": 72, "P": 27}}, {"branches": 4, "range_cm-1": [667, 674], "kinetic_energy_percent": {"O": 77, "P": 21}}, {"branches": 2, "range_cm-1": [838, 843], "kinetic_energy_percent": {"O": 52, "P": 25, "B": 23}}, {"branches": 4, "range_cm-1": [897, 900], "kinetic_energy_percent": {"O": 69, "B": 18, "P": 13}}, {"branches": 8, "range_cm-1": [929, 963], "kinetic_energy_percent": {"O": 81, "P": 11}}, {"branches": 8, "range_cm-1": [986, 1043], "kinetic_energy_percent": {"O": 64, "P": 34}}, {"branches": 8, "range_cm-1": [1053, 1073], "kinetic_energy_percent": {"O": 58, "B": 23, "P": 19}}, {"branches": 16, "range_cm-1": [1092, 1219], "kinetic_energy_percent": {"O": 58, "P": 37}}], "zero_point_energy_meV_per_atom": 86.7, "vibrational_free_energy_meV_per_atom": {"50 K": 86, "100 K": 84, "200 K": 74, "298 K": 57, "600 K": -27, "1000 K": -190}, "vibrational_entropy_J_per_K_mol_atoms": {"50 K": 1.8, "100 K": 6.0, "200 K": 13.5, "298 K": 19.6, "600 K": 33.1, "1000 K": 44.7}, "isochoric_heat_capacity_J_per_K_mol_atoms": {"50 K": 3.8, "100 K": 8.4, "200 K": 13.5, "298 K": 16.7, "600 K": 21.6, "1000 K": 23.6}, "isochoric_specific_heat_at_298_K_J_per_g_K": 0.529, "mean_on_site_force_constant_N_per_m": {"Sr": 110, "B": 538, "P": 1029, "O": 348}, "rms_displacement_along_one_axis_at_298_K_Å": {"Sr": 0.095, "B": 0.08, "P": 0.081, "O": 0.114}, "rms_displacement_along_one_axis_at_0_K_Å": {"Sr": 0.042, "B": 0.05, "P": 0.042, "O": 0.063}, "rms_displacement_by_axis_at_298_K_Å": {"Sr": {"c": 0.086, "perpendicular to c": 0.1}, "B": {"c": 0.082, "perpendicular to c": 0.079}, "P": {"c": 0.078, "perpendicular to c": 0.082}, "O": {"c": 0.111, "perpendicular to c": 0.115}}}, "ground_state": {"method": "r²SCAN", "program": "dft", "energy_above_hull_meV_per_atom": 7, "magnetic_order": "none"}, "notes_on_the_results": {"notes": ["The zone's boundary is listed only where a wave doubles the cell. The softest mode there has 56% of its kinetic energy on Sr and 34% on O, and moves the atoms mostly perpendicular to c."]}, "run_times": {"this_property": ["r²SCAN single point (64 atoms, 16 k-points): 47 s on 4 vCPUs (AMD EPYC).", "r²SCAN single point, 124 runs: from 15 s (64 atoms, 16 k-points) to 69 s (128 atoms, 8 k-points) on 16 vCPUs (AMD EPYC), summing to 84 min.", "r²SCAN DFPT permittivity and Born charges with their ground state (64 atoms, 16 k-points, further k-points of its own for the field's response): 29 s on 16 vCPUs (AMD EPYC).", "phonopy, phonon spectrum and thermal properties from given force constants (64 atoms): 23 s on 4 vCPUs (AMD EPYC).", "phonopy, phonon density of states from given force constants (64 atoms): 10 s on 4 vCPUs (AMD EPYC).", "phonopy, phonon dispersion from given force constants (64 atoms): 3 s on 4 vCPUs (AMD EPYC).", "Together these used 23 vCPU-hours."]}}